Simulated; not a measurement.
{"formula": "Si3N4", "crystal": "β-Si3N4", "space_group": "P6_3/m", "property": "how much a point defect lowers the lattice thermal conductivity", "of": {"defect": "P on Si's site", "site": "6h (0.1754, 0.406, 0.25)", "charge": -3, "unpaired_electrons": 0, "guest's_distance_from_that_site_in_r²SCAN_Å": 1.8, "masses_amu": {"P": 31.0, "Si": 28.1}, "1e20_per_cm3_as_percent_of_the_atoms": 0.1}, "series": ["Defects on Si's site in β-Si3N4, at a charge of −3, as scatterers of heat", "P on Si's site in β-Si3N4, at each charge, as a scatterer of heat", "P on Si's site in different crystals, at a charge of −3, as a scatterer of heat"], "method": {"programs": "VASP 6.6.1 for the forces, phono3py 4.13 for three-phonon scattering and the Boltzmann equation, FourPhonon 1.3 for four-phonon scattering, and our own scripts for the sum over the three lowest branches, isotope scattering (by Tamura's formula), relaxations, force constants and T-matrix", "steps": ["The defect's spin and starting structure were taken from a separate search of ours in VASP, among several structures. By that search's energies in r²SCAN, set against HSE06's band edges, this is its stable charge for Fermi levels from 5.04 to 5.77 eV above the valence-band top, in a gap of 5.77 eV.", "It was relaxed in r²SCAN in supercells of 84 and 210 sites, and from r²SCAN's structure in HSE06 and in PBEsol in 84, each at that method's own lattice constants, in a uniform background charge. Its distances and stretching constants are given for the large supercell in r²SCAN, and for the small one in the other two.", "In each of those, force constants were calculated for the guest and its first neighbours, and for any far-moved or spin-bearing atoms and their neighbours, by moves of ±0.02 Å, with symmetry used for equivalent atoms. In r²SCAN's small supercell that was done for the nearest 19 atoms, out to about the second neighbours, and every method takes the outer ones' part from there. HSE06 and PBEsol take the change from the small supercell to the large one from r²SCAN. Further out, to about 9 Å, the change in the force constants comes from the defect's strain and the pure crystal's third-order constants.", "Each phonon's rate of scattering is the T-matrix's, which holds to all orders for one defect in an endless crystal (after Mingo and others, 2010). It's averaged over the defect's orientations, multiplied by the concentration, and added to the phonon's other rates. A rate that is given for a frequency is a weighted mean over the phonons within about 12% of it, each scaled to it as the fourth power (or within about 20% and as the square, for the pure crystal's). So near a sharp resonance it can be far from the rate at that very frequency. Mass and bonds interfere, so their separate parts don't add up to the whole. A resonance here is a frequency at which one scattering channel's phase shift rises through an odd multiple of π/2, where that channel scatters as strongly as it can. It may be sharp or very broad, and is counted only if the shift goes on by at least 0.1π before it falls back. The shifts are found with the crystal's spectrum smoothed over about 0.2% of its highest frequency, so a resonance that needs a sharper feature of that spectrum, such as a flat band's edge, isn't counted. In 200 tests on coarser grids of frequencies and wavevectors, 96% gave the same result within 3%. In the others the lowest resonance moved by up to 60%, or was found on only one grid.", "The pure crystal was relaxed in each method, at 0 K and with no thermal expansion. HSE06's was relaxed in r²SCAN with the hybrid's change in the forces and stress added, as found in a supercell of 84 atoms.", "Its harmonic force constants come from moving each atom by ±0.02 Å, in r²SCAN in a supercell of 210 atoms. HSE06's and PBEsol's are those, plus the method's own difference from r²SCAN in 84 atoms. Each supercell has one k-point, away from Γ, and a cutoff of 420 eV. The dipoles' long-range part has VASP's Born charges in PBEsol, and the electronic permittivity in r²SCAN from our DFT code. It's multiplied by 1.01 in HSE06 and 0.93 in PBEsol, as fitted to their distant force constants.", "Its third- and fourth-order constants were fitted to the forces in small, randomly shaken supercells, in r²SCAN and in PBEsol. HSE06 has no fit of its own. It takes r²SCAN's, with the third order multiplied by 1.01, the ratio of the two methods' cubic forces in one shaken supercell.", "The conductivity is the lattice's alone, with three-phonon, four-phonon and natural isotope scattering, and is a mean over directions unless one is named. Relaxation times were summed over a mesh of 1,701 wavevectors, except in the three lowest branches, which our own script summed over 6,000 distinct ones that crowd towards Γ. There the three- and four-phonon rates are interpolated, with the three-phonon ones near Γ calculated on meshes two and four times as fine. For longer waves than were calculated, both are taken to fall as the square of the frequency. What the full solution of the Boltzmann equation adds to the relaxation times' result was taken from a mesh of 275 wavevectors, and the tunnelling between branches was added."], "known_error": "This method missed our pass mark against measurements at 300 K. For 11 impurities that give few free carriers, r²SCAN's added thermal resistivity is typically off by a factor of 1.6, either way, where the mark was 1.5. The worst three are off by 2.5 to 3, and the conductivity itself typically by 22%. Of 21 pairs of their samples that differ clearly, 15 are in the right order. A twelfth impurity gave no result. It's much worse for dopants that give free carriers. For five in Si, 3C-SiC and GaN, the measured added resistivity is typically four times r²SCAN's, and can be far more, probably because the carriers' own scattering is left out. So these values aren't those of a crystal with that many free carriers. The change in the force constants is cut off beyond the nearest atoms, in every method alike. Against r²SCAN's own forces for a frozen sound wave, on ten dopants, that put the bonds' part of the scattering off by about 10% in the middle of the acoustic band, and by a typical factor of 1.5 (2.7 at worst) at the lowest frequencies tested, either way. Against published calculations of 12 defects, r²SCAN's added resistivity is within 40% for nine. For three shallow dopants it's about two to four times smaller than theirs, which we haven't explained."}, "results": {"r²SCAN": {"mean_conductivity_at_300_K_without_free_carriers_W_per_m_K": {"pure": 208, "1e17 per cm³": 207, "1e18 per cm³": 202, "1e19 per cm³": 165, "1e20 per cm³": 87.8, "1e21 per cm³": 37.8}, "defects_per_cm3_that_lower_it_by": {"a tenth": 3.9e+18, "half": 6.1e+19}, "with_1e20_defects_per_cm3": {"fall_at_300_K_percent": 58, "added_thermal_resistivity_at_300_K_m_K_per_kW": 6.6, "conductivity_at_300_K_with_part_of_the_scattering_W_per_m_K": {"the change of mass alone": 207, "the change of the bonds alone": 89.2}, "other_conductivities_W_per_m_K": {"across c, at 300 K": {"pure": 143, "with_defects": 72.1}, "along c, at 300 K": {"pure": 337, "with_defects": 119}, "at 200 K": {"pure": 395, "with_defects": 134}, "at 400 K": {"pure": 137, "with_defects": 67.5}, "at 600 K": {"pure": 80.8, "with_defects": 48.0}, "with boundaries that limit free paths to 20 nm, at 300 K": {"pure": 25.1, "with_defects": 15.3}, "with boundaries that limit free paths to 100 nm, at 300 K": {"pure": 66.8, "with_defects": 27.5}, "with boundaries that limit free paths to 1000 nm, at 300 K": {"pure": 143, "with_defects": 49.5}}, "below_which_half_of_the_heat_is_carried_by_relaxation_times_at_300_K": {"frequency_THz": {"pure": 5.0}, "free_path_nm": {"pure": 260}}, "mean_scattering_rates_of_phonons_at_300_K_per_ns": {"2 THz": {"by_the_defects": 0.85, "by_their_mass_alone": 0.0014, "by_their_bonds_alone": 0.84, "in_the_pure_crystal": 5.8}, "3 THz": {"by_the_defects": 9.1, "by_their_mass_alone": 0.0095, "by_their_bonds_alone": 9.0, "in_the_pure_crystal": 13}, "4 THz": {"by_the_defects": 24, "by_their_mass_alone": 0.024, "by_their_bonds_alone": 21, "in_the_pure_crystal": 17}, "6 THz": {"by_the_defects": 210, "by_their_mass_alone": 0.18, "by_their_bonds_alone": 200, "in_the_pure_crystal": 37}, "8 THz": {"by_the_defects": 210, "by_their_mass_alone": 0.63, "by_their_bonds_alone": 210, "in_the_pure_crystal": 52}, "12 THz": {"by_the_defects": 200, "by_their_mass_alone": 0.78, "by_their_bonds_alone": 210, "in_the_pure_crystal": 86}}}, "lowest_resonance": {"frequency_THz": 4.8}, "the_guest's_neighbours": [{"to": "1 N", "distance_Å": 1.78, "stretching_constant_eV_per_Å2": 10.9}, {"to": "1 N", "distance_Å": 1.79, "stretching_constant_eV_per_Å2": 13.2}, {"to": "1 Si", "distance_Å": 2.22, "stretching_constant_eV_per_Å2": 8.5}, {"to": "1 N", "distance_Å": 2.83, "stretching_constant_eV_per_Å2": 1.0}, {"to": "1 N", "distance_Å": 3.56, "stretching_constant_eV_per_Å2": -0.4}], "Si's_neighbours_in_the_pure_crystal": [{"to": "4 N", "distance_Å": 1.73, "stretching_constant_eV_per_Å2": 15.8}], "principal_stiffnesses_against_moving_that_atom_alone_eV_per_Å2": {"P": [11.0, 18.0, 27.5], "Si in the pure crystal": [33.6, 36.5, 38.8]}}, "HSE06": {"mean_conductivity_at_300_K_without_free_carriers_W_per_m_K": {"pure": 207, "1e17 per cm³": 207, "1e18 per cm³": 201, "1e19 per cm³": 164, "1e20 per cm³": 86.4, "1e21 per cm³": 37.4}, "defects_per_cm3_that_lower_it_by": {"a tenth": 3.8e+18, "half": 5.9e+19}, "with_1e20_defects_per_cm3": {"fall_at_300_K_percent": 58, "added_thermal_resistivity_at_300_K_m_K_per_kW": 6.7, "conductivity_at_300_K_with_part_of_the_scattering_W_per_m_K": {"the change of mass alone": 206, "the change of the bonds alone": 87.8}, "other_conductivities_W_per_m_K": {"across c, at 300 K": {"pure": 143, "with_defects": 71.1}, "along c, at 300 K": {"pure": 336, "with_defects": 117}, "at 200 K": {"pure": 391, "with_defects": 131}, "at 400 K": {"pure": 137, "with_defects": 66.8}, "at 600 K": {"pure": 81.0, "with_defects": 47.6}, "with boundaries that limit free paths to 20 nm, at 300 K": {"pure": 25.3, "with_defects": 15.4}, "with boundaries that limit free paths to 100 nm, at 300 K": {"pure": 67.2, "with_defects": 27.5}, "with boundaries that limit free paths to 1000 nm, at 300 K": {"pure": 143, "with_defects": 49.0}}, "below_which_half_of_the_heat_is_carried_by_relaxation_times_at_300_K": {"frequency_THz": {"pure": 5.0}, "free_path_nm": {"pure": 260}}, "mean_scattering_rates_of_phonons_at_300_K_per_ns": {"2 THz": {"by_the_defects": 0.85, "by_their_mass_alone": 0.0014, "by_their_bonds_alone": 0.84, "in_the_pure_crystal": 6.0}, "3 THz": {"by_the_defects": 8.9, "by_their_mass_alone": 0.0095, "by_their_bonds_alone": 8.8, "in_the_pure_crystal": 13}, "4 THz": {"by_the_defects": 26, "by_their_mass_alone": 0.024, "by_their_bonds_alone": 22, "in_the_pure_crystal": 17}, "6 THz": {"by_the_defects": 210, "by_their_mass_alone": 0.18, "by_their_bonds_alone": 210, "in_the_pure_crystal": 37}, "8 THz": {"by_the_defects": 210, "by_their_mass_alone": 0.63, "by_their_bonds_alone": 210, "in_the_pure_crystal": 53}, "12 THz": {"by_the_defects": 210, "by_their_mass_alone": 0.77, "by_their_bonds_alone": 210, "in_the_pure_crystal": 86}}}, "lowest_resonance": {"frequency_THz": 4.7}, "the_guest's_neighbours": [{"to": "1 N", "distance_Å": 1.77, "stretching_constant_eV_per_Å2": 11.9}, {"to": "1 N", "distance_Å": 1.78, "stretching_constant_eV_per_Å2": 14.4}, {"to": "1 Si", "distance_Å": 2.23, "stretching_constant_eV_per_Å2": 7.9}, {"to": "1 N", "distance_Å": 2.8, "stretching_constant_eV_per_Å2": 1.2}, {"to": "1 N", "distance_Å": 3.57, "stretching_constant_eV_per_Å2": -0.4}], "Si's_neighbours_in_the_pure_crystal": [{"to": "4 N", "distance_Å": 1.73, "stretching_constant_eV_per_Å2": 16.1}], "principal_stiffnesses_against_moving_that_atom_alone_eV_per_Å2": {"P": [11.1, 18.8, 28.7], "Si in the pure crystal": [33.9, 37.0, 39.3]}}, "PBEsol": {"mean_conductivity_at_300_K_without_free_carriers_W_per_m_K": {"pure": 165, "1e17 per cm³": 164, "1e18 per cm³": 160, "1e19 per cm³": 132, "1e20 per cm³": 69.8, "1e21 per cm³": 29.9}, "defects_per_cm3_that_lower_it_by": {"a tenth": 4.1e+18, "half": 6.2e+19}, "with_1e20_defects_per_cm3": {"fall_at_300_K_percent": 58, "added_thermal_resistivity_at_300_K_m_K_per_kW": 8.2, "conductivity_at_300_K_with_part_of_the_scattering_W_per_m_K": {"the change of mass alone": 164, "the change of the bonds alone": 71.0}, "other_conductivities_W_per_m_K": {"across c, at 300 K": {"pure": 113, "with_defects": 57.0}, "along c, at 300 K": {"pure": 267, "with_defects": 95.5}, "at 200 K": {"pure": 306, "with_defects": 103}, "at 400 K": {"pure": 110, "with_defects": 54.6}, "at 600 K": {"pure": 65.5, "with_defects": 39.2}, "with boundaries that limit free paths to 20 nm, at 300 K": {"pure": 23.3, "with_defects": 14.3}, "with boundaries that limit free paths to 100 nm, at 300 K": {"pure": 59.0, "with_defects": 24.8}, "with boundaries that limit free paths to 1000 nm, at 300 K": {"pure": 118, "with_defects": 42.3}}, "below_which_half_of_the_heat_is_carried_by_relaxation_times_at_300_K": {"frequency_THz": {"pure": 4.9}, "free_path_nm": {"pure": 210}}, "mean_scattering_rates_of_phonons_at_300_K_per_ns": {"2 THz": {"by_the_defects": 1.2, "by_their_mass_alone": 0.0017, "by_their_bonds_alone": 1.2, "in_the_pure_crystal": 7.8}, "3 THz": {"by_the_defects": 11, "by_their_mass_alone": 0.011, "by_their_bonds_alone": 11, "in_the_pure_crystal": 17}, "4 THz": {"by_the_defects": 57, "by_their_mass_alone": 0.026, "by_their_bonds_alone": 40, "in_the_pure_crystal": 21}, "6 THz": {"by_the_defects": 220, "by_their_mass_alone": 0.21, "by_their_bonds_alone": 220, "in_the_pure_crystal": 45}, "8 THz": {"by_the_defects": 220, "by_their_mass_alone": 0.62, "by_their_bonds_alone": 220, "in_the_pure_crystal": 66}, "12 THz": {"by_the_defects": 200, "by_their_mass_alone": 0.85, "by_their_bonds_alone": 200, "in_the_pure_crystal": 110}}}, "lowest_resonance": {"frequency_THz": 4.4}, "the_guest's_neighbours": [{"to": "1 N", "distance_Å": 1.79, "stretching_constant_eV_per_Å2": 10.7}, {"to": "1 N", "distance_Å": 1.8, "stretching_constant_eV_per_Å2": 12.6}, {"to": "1 Si", "distance_Å": 2.25, "stretching_constant_eV_per_Å2": 7.4}, {"to": "1 N", "distance_Å": 2.78, "stretching_constant_eV_per_Å2": 0.9}, {"to": "1 N", "distance_Å": 3.55, "stretching_constant_eV_per_Å2": -0.3}], "Si's_neighbours_in_the_pure_crystal": [{"to": "4 N", "distance_Å": 1.74, "stretching_constant_eV_per_Å2": 15.6}], "principal_stiffnesses_against_moving_that_atom_alone_eV_per_Å2": {"P": [9.7, 17.0, 25.7], "Si in the pure crystal": [31.8, 35.1, 37.2]}}}, "agreement": "At 300 K, 1e20 of these defects per cm³ lower the mean conductivity by 58% in r²SCAN, 58% in HSE06 and 58% in PBEsol. So the methods roughly agree on the added resistivity, whose largest value is 1.25 times the smallest. Beside that of the Si that it replaces, the guest's mean stiffness is 48% lower in r²SCAN, 47% lower in HSE06 and 50% lower in PBEsol. In every method the change of the bonds alone scatters more than that of mass. The lowest resonance is at 4.8 THz in r²SCAN, 4.7 THz in HSE06 and 4.4 THz in PBEsol.", "structure": {"host": {"cell_in_Å": {"r²SCAN": {"a": 7.605, "c": 2.906}, "HSE06": {"a": 7.598, "c": 2.902}, "PBEsol": {"a": 7.626, "c": 2.911}}, "sites_in_r²SCAN": [["Si", "6h", 0.1754, 0.406, 0.25], ["N", "2c", 0.3333, 0.6667, 0.25], ["N", "6h", 0.3303, 0.299, 0.25]], "starting_structure": "a measured one from the Crystallography Open Database"}, "the_guest's_place_in_r²SCAN_as_fractions_of_the_cell": [0.094, 0.151, 0.061], "nearby_atoms_in_r²SCAN_in_Å_from_the_guest_with_x_along_a_and_y_in_the_plane_of_a_and_b": [["P", 0.0, 0.0, 0.0], ["N", -1.12, 1.01, -0.95], ["N", 1.34, 1.02, 0.59], ["Si", 1.97, 0.46, -0.91], ["Si", -2.61, 0.16, -0.89], ["N", -1.34, 1.24, 2.15], ["N", -2.7, -0.79, 0.56], ["Si", -0.33, 1.67, -2.33], ["N", 2.49, -1.25, -0.93], ["Si", 2.07, 0.55, 2.02], ["N", 1.29, 1.07, -2.43], ["Si", 2.33, -2.14, 0.54], ["N", 2.28, -1.2, 2.01], ["Si", -2.58, 0.2, 2.03], ["N", 0.91, -3.17, 0.55]]}, "notes": {"on all the methods": ["These values are for this defect alone, spread at random, with no clusters or precipitates. The higher concentrations may be far more than the crystal can dissolve.", "A charged defect comes with free carriers or with other defects that balance its charge, and their own scattering is left out, as is any heat that carriers conduct. For a shallow dopant, the free carriers can scatter more than the dopant does.", "The charge's pull on the ions is included only within the supercell. In 16 tests in r²SCAN, carrying it on to 11 Å by Coulomb's law typically raised the added resistivity by about 10% (from −4 to +21%), so it's probably a little low here, unless other charges screen that pull. The rates at the lowest frequencies typically rose by half, and at most nearly threefold, while some others fell. In 56 more tests it moved the lowest resonance by over 10% in about a tenth, and at most by a factor of two.", "In r²SCAN the guest has moved 1.8 Å off the site of the Si that it replaces, so it isn't a plain substitution, and is more like an interstitial beside a vacancy.", "Spin–orbit coupling is left out.", "In r²SCAN, the added resistivity at 1e20 per cm³ changes by 1.2% without the finest mesh of wavevectors, by relaxation times, and by 1.6% if the second neighbours' own force constants come from the strain alone.", "Our conductivity of pure β-Si3N4 is about twice the measured one in r²SCAN and HSE06, and 1.5 times in PBEsol. Li and others (1999) found 69 W/(m K) across c and 180 along it, in single grains of a ceramic, and Tatsumi, Togo and Tanaka (arXiv:1612.08480), who quote that, calculated nearly the same. We haven't explained the gap, though fresh force constants in PBEsol gave our own value again within 5%. So our conductivities, and the shares by which defects lower them, may be much too high.", "The pure crystal's own force constants and scattering rates were calculated once beforehand, in 600 core-hours, which the runs below leave out.", "VASP prints its BRMIX warning once in a charged cell's first, rough run, since that starts from neutral atoms' density. That one is harmless."]}, "run_times": ["r²SCAN relaxation in VASP (84 atoms): 286 s on 16 vCPUs (Intel Xeon).", "r²SCAN force constants in VASP, 3 runs (84 atoms): 1,226 to 2,189 s each on 16 vCPUs (AMD EPYC).", "the change in the force constants, and the supercell's stability, 4 runs: 2 s each on 4 vCPUs (AMD EPYC, Intel Xeon).", "r²SCAN relaxation in VASP (210 atoms): 1,487 s on 32 vCPUs (AMD EPYC).", "r²SCAN force constants in VASP, 6 runs (210 atoms): 874 to 2,119 s each on 32 vCPUs (AMD EPYC, Intel Xeon).", "the T-matrix, and the Boltzmann equation in phono3py, 3 runs: 156 to 196 s each on 16 vCPUs (Intel Xeon).", "the scattering's phase shifts, for any resonances, 3 runs: 63 to 96 s each on 16 vCPUs (AMD EPYC).", "HSE06 relaxation in VASP (84 atoms): 700 s on 16 vCPUs (AMD EPYC).", "HSE06 force constants in VASP, 3 runs (84 atoms): 1,305 to 2,059 s each on 16 vCPUs (AMD EPYC, Intel Xeon).", "PBEsol relaxation in VASP (84 atoms): 161 s on 16 vCPUs (AMD EPYC).", "PBEsol force constants in VASP (84 atoms): 867 s on 16 vCPUs (AMD EPYC)."]}